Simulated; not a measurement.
{"formula": "Cs2AgSbI6", "space_group": "Fm-3m", "property": "Bader charges", "method": {"name": "r²SCAN+rVV10, with Bader's analysis of the density", "program": "our DFT code", "known_error": "In our tests on over 100 crystals, our DFT code's and VASP's mean charges of an element differed by 0.01 e in the median, and by about 0.3 e at most, in perchlorates, where our DFT code's match a calculation with all the electrons."}, "notes": ["A Bader charge is not an oxidation state: in a salt it's usually smaller, and in an alloy it also counts how the atoms share the space.", "Our own script averages the atoms' charges, and gives any maximum of the density on a bond between two like atoms of a non-metal or metalloid to those atoms.", "The values leave out spin–orbit coupling.", "The remaining notes are on the crystal's structure and ground state.", "r²SCAN+rVV10 puts Cu's and Ag's filled d levels too high, so such a compound's gap is typically 1 to 2 eV too narrow, and can close."], "structure": {"cell": {"a": 11.904}, "sites": [["Cs", "8c", 0.25, 0.25, 0.25], ["Ag", "4a", 0, 0, 0], ["Sb", "4b", 0.5, 0.5, 0.5], ["I", "24e", 0.2481, 0, 0]], "relaxed_in": "r²SCAN+rVV10", "starting_structure": "a calculated one from the Materials Project"}, "values": {"mean_charges_e": {"Cs": 0.86, "Ag": 0.4, "Sb": 1.01, "I": -0.52}, "mean_basin_volumes_Å3": {"Cs": 42.8, "Ag": 19.8, "Sb": 22.7, "I": 48.9}}, "ground_state": {"method": "r²SCAN+rVV10", "program": "our DFT code", "energy_above_hull_meV_per_atom": 14, "magnetic_order": "none"}, "run_times": {"this_property": ["Our DFT code, r²SCAN+rVV10 single point with Bader charges (10 atoms, 5×5×5 k-mesh): 31 s on 4 vCPUs (Intel Xeon)."]}}